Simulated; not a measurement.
{"formula": "Sb5O7I", "space_group": "P2_1/c", "property": "an insulator's quasiparticle gap, as photoemission measures it", "method": {"name": "G₀W₀, starting from the crystal as relaxed in r²SCAN+rVV10", "program": "dft", "settings": {"start": "PBE"}, "as_run": ["G₀W₀ from PBE, by the DFT code, on the structure that r²SCAN+rVV10 relaxed in the DFT code, with the screening's full dependence on frequency and without spin–orbit coupling or phonons."], "by_quantity": ["band gap, least direct gap: G₀W₀ from PBE"], "in_general": "One step of many-body perturbation theory corrects a starting functional's band edges for screened exchange and correlation. Excitons, phonons and spin–orbit coupling, which usually lower absorption edges, are left out. Started from r²SCAN it averaged 0.1 eV above 24 simple solids' measured gaps, and started from HSE06 0.3, scattering by 0.2. From r²SCAN, shallow filled d levels left gaps too narrow, by 1.4 eV in CuCl and 0.5 in ZnO, probably partly because our basis is incomplete. The DFT code calculates the quasiparticle levels. Our own scripts extrapolate them in plane waves and k-points, interpolate the corrections onto the crystal's denser bands, and for heavy atoms may estimate spin–orbit coupling from its effect in r²SCAN.", "caveats": ["One step of GW depends on its start. From PBE it usually leaves gaps too narrow, most with shallow filled d levels, or where it more than doubles PBE's gap."]}, "notes": ["G₀W₀ from PBE, by the DFT code, on the structure that r²SCAN+rVV10 relaxed in the DFT code, with the screening's full dependence on frequency and without spin–orbit coupling or phonons."], "caution": "Some of these results are doubtful; see the notes after them.", "structure": {"cell": {"a": 6.77, "b": 12.652, "c": 13.475, "beta": 121.19}, "sites": [["Sb", "4e", 0.0424, 0.2363, 0.0963], ["Sb", "4e", 0.3268, 0.241, 0.4332], ["Sb", "4e", 0.3263, 0.5506, 0.0814], ["Sb", "4e", 0.3308, 0.548, 0.5721], ["Sb", "4e", 0.3441, 0.7438, 0.2581], ["O", "4e", 0.0189, 0.6116, 0.5025], ["O", "4e", 0.102, 0.6709, 0.0418], ["O", "4e", 0.3383, 0.2479, 0.5869], ["O", "4e", 0.3964, 0.6681, 0.4948], ["O", "4e", 0.4578, 0.633, 0.7147], ["O", "4e", 0.4754, 0.6164, 0.004], ["O", "4e", 0.4804, 0.1383, 0.2766], ["I", "4e", 0.0318, 0.0051, 0.7446]], "relaxed_in": "r²SCAN+rVV10", "starting_structure": "a measured one from the Crystallography Open Database"}, "values": {"band_gap_by_G₀W₀_from_PBE_in_eV": 4.0, "least_direct_gap_by_G₀W₀_from_PBE_in_eV": 4.04, "excess_of_the_least_direct_gap_over_the_band_gap_by_G₀W₀_from_PBE_in_eV": 0.04}, "notes_on_the_results": {"notes": ["Band gap by G₀W₀: 4.00 eV, indirect, from Γ to the zone-boundary point k = (0.5, 0, −1). The least direct gap is 4.04 eV, at Γ. Other k-points, in another valley or along a flat band, lie so near an edge in energy that whether the gap is direct is too close to tell. Taken at face value, the valence band is 0.01 eV lower at the zone-boundary point k = (0, 0, 0.5) than at Γ, and the conduction band is 0.04 eV higher at Γ than at the zone-boundary point k = (0.5, 0, −1). In r²SCAN+rVV10 the conduction-band bottom is at Γ, where G₀W₀'s band is too near its own bottom to tell which is lower. Here k is in the reciprocal axes of the conventional cell.", "In PBE, G₀W₀'s two edge states lie 2.64 eV apart. With bare exact exchange in place of PBE's exchange and correlation they would lie 9.5 eV apart, so screening takes back 5.5 eV. The quasiparticles' weights Z are 0.76 at the top and 0.79 at the bottom.", "Convergence: 6 k-points, with the screening and the empty bands cut off at 100 eV, give an unconverged 3.90 eV. Extrapolating the mesh, from 2 and 6 points, changes that by +0.01 eV. Extrapolating the basis, by runs with harder PAW files and cutoffs of up to 260 eV on a coarser mesh, and by a remainder that is fitted to higher cutoffs in small cells, changes it by +0.10 eV. An edge lies between the mesh's points, where the correction is interpolated. The numerical error is about ±0.06 eV, mostly from the basis.", "Spin–orbit coupling narrows r²SCAN's gap by 0.18 eV."], "on_the_method": {"caveats": ["An edge lies between the mesh's points, where the correction is interpolated. The numerical error is about ±0.06 eV, mostly from the basis."], "uncertainty_of_the_calculation": {"band gap": "0.06 eV"}}}, "run_times": {"this_calculation": ["G₀W₀@PBE quasiparticle energies with their ground state, 2 runs (52 atoms, 2 k-points, 2,510 bands, 100 eV screening cutoff): 11 to 20 min each on 16 vCPUs.", "G₀W₀@PBE quasiparticle energies with their ground state, 4 runs (52 atoms): from 6.4 min (2 k-points, 2,740 bands, 105 eV screening cutoff) to 5.8 h (2 k-points, 9,727 bands, 260 eV screening cutoff) on 60 vCPUs (AMD EPYC), summing to 6.9 h.", "r²SCAN+rVV10 single point with band energies (52 atoms, 12 k-points, bands at 2 k-points): 18 s on 16 vCPUs (Intel Xeon).", "r²SCAN single point, 2 runs (52 atoms): 10 s (12 k-points) and 34 s (54 k-points) on 16 vCPUs (AMD EPYC).", "r²SCAN single point with band energies, 3 runs (52 atoms, 12 k-points): from 14 s (bands at 1 k-point) to 56 s (bands at 52 k-points) on 16 vCPUs, summing to 1.9 min.", "r²SCAN+SOC single point with band energies (52 atoms, 12 k-points, with a search for the band edges over many further k-points): 2.0 min on 16 vCPUs (Intel Xeon).", "Together these used 426 vCPU-hours."]}}